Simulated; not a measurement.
{"formula": "CdS", "space_group": "F-43m", "property": "the elastic constants, and the bulk, shear and Young's moduli", "method": {"name": "small strains, starting from the crystal as relaxed in revPBE+D3", "program": "our DFT code", "run_in": "revPBE+D3", "as_run": ["Our DFT code strained the relaxed crystal, in revPBE+D3."], "in_general": "The cell is strained slightly along each independent direction, its atoms are relaxed, and the elastic constants are read from the stresses, in the ground state's own method and magnetic order. The moduli are Hill's means for a dense polycrystal at 0 K. They say how a perfect crystal gives at first, and nothing of when it yields or breaks. Our DFT code, VASP or ABINIT gives the forces and stresses, and our own scripts fit the constants to them. Outside our DFT code they also relax the atoms, and they correct VASP's stress for its cutoff."}, "notes": ["Our DFT code strained the relaxed crystal, in revPBE+D3."], "caution": "Some of these results are doubtful; see the notes after them.", "values": {"bulk_modulus_in_GPa": 59, "shear_modulus_in_GPa": 14, "Young's_modulus_in_GPa": 39}, "structure": {"cell": {"a": 5.835}, "sites": [["Cd", "4a", 0, 0, 0], ["S", "4c", 0.25, 0.25, 0.25]], "relaxed_in": "revPBE+D3", "starting_structure": "a measured one from the Crystallography Open Database"}, "notes_on_the_results": {"notes": ["Elastic constants in GPa (atoms relaxed under strains of about 1%): C₁₁ = 68.2, C₁₂ = 54.3, C₄₄ = 22.0.", "A polycrystal, by Hill's mean: bulk modulus 58.9 GPa, shear modulus 13.9 GPa, Young's modulus 38.7 GPa, Poisson's ratio 0.39. The crystal is so anisotropic that the mean is only a rough guide, since Reuss's and Voigt's bounds put the shear modulus between 11.8 and 16.0 GPa."]}, "run_times": {"this_calculation": ["Our DFT code, revPBE+D3 relaxation in a fixed cell for the elastic constants, 2 runs (2 atoms, 7×7×7 k-mesh, 3 steps): 9 s each on 4 vCPUs (Intel Xeon)."]}}